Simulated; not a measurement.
{"formula": "Cs2CrCl2F4", "space_group": "I4/mmm", "property": "magnetic ordering temperature, exchange couplings and magnons", "method": {"name": "r²SCAN+U+rVV10 (U = 1 eV on Cr) fit to collinear orders' energies, with a classical Monte Carlo", "program": "The DFT code and UppASD 6.0.2", "known_error": "On oxides and fluorides with a U it was mostly too low, and came within a quarter of the measured ordering temperature for 7 of 9 in our first test but only 1 of 11 in a second, where it gave 0.1 to 2 times the measured one, and it was far too high for a ferromagnetic iodide."}, "notes": ["These values belong to the calculated collinear order, which may well not be the real one, and another order would have others.", "The couplings are from the energies of collinear orders, with the relaxed crystal held. 12 runs were made, in cells of up to 36 atoms. The k-meshes have 27 to 63 points.", "The model leaves out anisotropy, which can hold a collinear order against a small gain.", "The Curie–Weiss temperature is much rougher than an ordering temperature, and can have the wrong sign where couplings compete.", "A coupling's neighbours are the number of such pairs that an atom of its first site has, on average.", "With the same couplings, quantum spins S would have mean-field and Curie–Weiss temperatures (S + 1)/S times as large as these classical ones.", "With a U the couplings and magnons may still be too strong. Classical spins order too low, which can hide that in the temperature.", "The remaining notes are on the crystal's structure and ground state.", "In our tests on five chlorides and bromides, the gap in r²SCAN with a U was up to 1.5 eV too narrow. We have tested no fluoride, whose gap may be several eV too narrow.", "r²SCAN+U+rVV10 can choose the wrong magnetic order, or give one to a crystal that really has none."], "caution": "Some of these results are doubtful; see the notes after them.", "structure": {"cell": {"a": 6.891, "c": 8.261}, "sites": [["Cs", "4d", 0, 0.5, 0.25], ["Cr", "2a", 0, 0, 0], ["Cl", "4e", 0, 0, 0.2824], ["F", "8h", 0.1857, 0.1857, 0]], "relaxed_in": "r²SCAN+U+rVV10 (U = 1 eV on Cr)", "starting_structure": "a calculated one, made by putting other elements into a structure from the Materials Project or the Crystallography Open Database and relaxing it with the learned potential PET-OMat"}, "values": {"curie_temperature_K": null, "mean_field_temperature_K": null, "curie_weiss_temperature_K": -1.7, "model_keeps_the_order": false, "magnon_bandwidth_meV": null, "mean_spins_with_what_they_induce_μB": {"Cr": 2.0}, "chief_couplings": [{"pair": "Cr–Cr", "distance_Å": 6.39, "neighbours": 8, "J_meV": -0.03}, {"pair": "Cr–Cr", "distance_Å": 6.89, "neighbours": 4, "J_meV": -0.01}, {"pair": "Cr–Cr", "distance_Å": 8.26, "neighbours": 2, "J_meV": -0.07}]}, "ground_state": {"method": "r²SCAN+U+rVV10", "program": "dft", "energy_above_hull_meV_per_atom": 51, "magnetic_order": "ferromagnetic", "kind_of_order_is_decided_in_this_method": false}, "notes_on_the_results": {"notes": ["They are fitted to E = −Σ J e·e over pairs of unit vectors, so a positive J favours parallel spins. There are 3 couplings, out to 8.3 Å, which take in those of longer bonds. The fit misses the energies by 0.00 meV per spin, where those energies span 0.31 meV per spin. One of the orders lies 0.31 meV per spin below the calculated order.", "All of one atom's couplings add up to: Cr −0.44 meV.", "Cooled in UppASD, the model ends in another collinear order, 0.31 meV per spin below this order. In that state the Cr–Cr pairs at 6.39 Å that are parallel in this order have a mean cosine of 0.00, and the Cr–Cr pairs at 8.26 Å that are parallel in this order have a mean cosine of −1.00.", "In a classical Monte Carlo (UppASD) the cooled state orders at 0.34 K, against 0.70 K in mean field. Since that state isn't the collinear order that was calculated, neither of its temperatures is given as a value.", "The remaining notes are on the crystal's structure and ground state.", "The magnetic order is undecided, since the lowest states are too close to rank with confidence.", "The gap depends on the order: in r²SCAN+U+rVV10 and on the same k-points, another state, with opposed spins and no net moment, has a gap that is 0.08 eV wider."]}, "run_times": {"this_property": ["r²SCAN+U+rVV10 single point, 10 runs (spin-polarised): from 8 s (18 atoms, 63 k-points) to 34 s (36 atoms, 32 k-points) on 16 vCPUs (Intel Xeon), summing to 3.1 min.", "r²SCAN+U+rVV10 single point, 2 runs (18 atoms, 54 k-points, spin-polarised): 41 to 51 s each on 4 vCPUs (Intel Xeon).", "UppASD, classical Heisenberg Monte Carlo temperature scan with the model's ground state (1 spin and 7 couplings per cell, supercells of some thousands of spins): 28 s on 16 vCPUs (Intel Xeon).", "Together these used 64 vCPU-minutes."]}}